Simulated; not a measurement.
{"formula": "Cs2UOBr5", "space_group": "I4mm", "property": "magnetic ordering temperature, exchange couplings and magnons", "method": {"name": "r²SCAN+U (U = 1 eV on uranium) fit to collinear orders' energies, with a classical Monte Carlo", "program": "The DFT code and UppASD 6.0.2", "known_error": "Our tests had too few crystals with such spins to give its error."}, "notes": ["These values belong to the calculated collinear order, which may well not be the real one, and another order would have others.", "The couplings are from the energies of collinear orders, with the relaxed crystal held. 10 runs were made, in cells of up to 36 atoms. The k-meshes have 9 to 27 points.", "The Curie–Weiss temperature is much rougher than an ordering temperature, and can have the wrong sign where couplings compete.", "With the same couplings, quantum spins S would have mean-field and Curie–Weiss temperatures (S + 1)/S times as large as these classical ones.", "With a U the couplings and magnons may still be too strong. Classical spins order too low, which can hide that in the temperature.", "The remaining notes are on the crystal's structure and ground state.", "The ground state's moments on uranium are the spins alone, without the orbital moments that spin–orbit coupling brings. The real moments on uranium, and their order, may be quite different, or they may vanish.", "In our tests on UO₂, CeO₂ and CeF₃, the gap in r²SCAN+U was about 1 to 3 eV too narrow (against the measured gaps in Chen and Kaltsoyannis, J. Phys. Chem. C 126, 11426, 2022; Lukens et al., Chemical Science, 2023; and Itoh et al., Journal of Luminescence, 2009).", "With spin–orbit coupling a gap in r²SCAN+U is usually too narrow, so it needn't be nearer the real one than the gap without.", "r²SCAN+U can choose the wrong magnetic order, or give one to a crystal that really has none."], "caution": "Some of these results are doubtful; see the notes after them.", "structure": {"cell": {"a": 7.978, "c": 10.63}, "sites": [["Cs", "4b", 0, 0.5, 0], ["U", "2a", 0, 0, 0.24], ["O", "2a", 0, 0, 0.0704], ["Br", "2a", 0, 0, 0.498], ["Br", "8c", 0.249, 0.249, 0.2497]], "relaxed_in": "r²SCAN+U (U = 1 eV on uranium)", "starting_structure": "a calculated one from the Alexandria database"}, "values": {"neel_temperature_K": null}, "ground_state": {"method": "r²SCAN+U", "program": "dft", "energy_above_hull_meV_per_atom": 27, "magnetic_order": "antiferromagnetic", "kind_of_order_is_decided_in_this_method": false}, "notes_on_the_results": {"notes": ["Because of the f moments of U, none of the figures below is given as a value.", "They are fitted to E = −Σ J e·e over pairs of unit vectors, so a positive J favours parallel spins. There are 2 couplings, out to 8.0 Å, which take in those of longer bonds. The fit misses the energies by 0.00 meV per spin, where those energies span 0.30 meV per spin. The spins are U 1.0 μB, by the orders' net moments. Spin–orbit coupling is left out, and the functional describes the f moments of U badly, so what follows may be far from the truth.", "The chief couplings in meV, each with the first atom's number of such neighbours and how their spins lie: U–U −0.03 (8 at 7.75 Å, half opposed), −0.05 (4 at 7.98 Å, opposed).", "All of one atom's couplings add up to: U +0.19 meV. In such a sum each counts as positive where it favours this order. In the model, parallel spins lie 0.30 meV per spin above this order, with the structure held.", "In the model this order is stable against every small turn, so no spiral, canting or other order lies lower.", "In a classical Monte Carlo (UppASD) it orders at 0.30 K, against 0.75 K in mean field. In one direction its order has next to no stiffness, since its layers or chains are hardly coupled or since couplings cancel, and a lone layer or chain of such spins never quite orders. So the Monte Carlo's figure is only an estimate: the temperature at which the order spreads across the finite sample that was simulated, or across one of its layers. Whether and where the real crystal orders would depend on its anisotropy and on quantum fluctuations, which are left out. Couplings that oppose this order cancel 36% of those that favour it. The Monte Carlo's figure is sensitive to errors in that share. The Curie–Weiss temperature is −1.6 K for these classical spins.", "Magnons, by UppASD's linear spin-wave theory without anisotropy: their band is 0.60 meV wide, and long waves travel at 0.51 km/s in the fastest direction. The long waves' speed in the slowest direction couldn't be settled.", "The remaining notes are on the crystal's structure and ground state.", "The magnetic order is undecided, since the lowest states are too close to rank with confidence. The spins lie 7.8 Å or more apart and hardly couple, so they would be paramagnetic at all but the lowest temperatures.", "The gap depends on the order: in r²SCAN+U and on the same k-points, another state, with a net moment of 1.0 μB per formula unit, has a gap that is 0.06 eV narrower."]}, "run_times": {"this_property": ["r²SCAN+U single point, 6 runs (18 atoms, spin-polarised): from 43 s (16 k-points) to 1.9 min (18 k-points) on 4 vCPUs, summing to 8.0 min.", "r²SCAN+U single point, 4 runs (36 atoms, spin-polarised): from 50 s (9 k-points) to 1.7 min (12 k-points) on 16 vCPUs, summing to 5.2 min.", "UppASD, classical Heisenberg Monte Carlo temperature scan with the model's ground state and spin waves (2 spins and 12 couplings per cell, supercells of some thousands of spins): 16 s on 16 vCPUs (AMD EPYC).", "Together these used 2.0 vCPU-hours."]}}